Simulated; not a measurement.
{"formula": "Ba3Bi2O7", "space_group": "I4/mmm", "property": "electron–phonon coupling and superconductivity", "method": {"name": "An attempt at harmonic phonons and their coupling to the electrons by linear response in PBEsol, with spin–orbit coupling", "program": "dft", "known_error": "In our tests on 11 heavy superconductors it gave 0.4 to 3.4 times the measured transition temperatures, and typically 0.8 times."}, "notes": ["The second relaxation has no spin–orbit coupling.", "It's in PBEsol since we don't run r²SCAN's linear response with spin–orbit coupling."], "caution": "The crystal's structure or ground state is in some doubt; see the notes after the results.", "values": {"electron_phonon_coupling_lambda": null, "superconducting_temperature_K": null}, "structure": {"cell": {"a": 4.376, "c": 22.163}, "sites": [["Ba", "2a", 0, 0, 0], ["Ba", "4e", 0, 0, 0.186], ["Bi", "4e", 0, 0, 0.3998], ["O", "2b", 0, 0, 0.5], ["O", "4e", 0, 0, 0.3006], ["O", "8g", 0, 0.5, 0.0987]], "relaxed_in": "r²SCAN", "starting_structure": "a calculated one from the Alexandria database"}, "ground_state": {"method": "r²SCAN", "program": "dft", "energy_above_hull_meV_per_atom": 21, "magnetic_order": "none"}, "notes_on_the_results": {"notes": ["No value is given. In PBEsol it has an imaginary harmonic phonon, of 15.3i meV at q = (0.33, 0.33, 0) in the reciprocal axes of the cell that is given. The crystal may distort, or be held by its atoms' own motion, or the functional may be wrong. In that phonon, O has 100% of the atoms' mean square displacement. That displacement is 55% in the plane of a and b and 45% along c. Of the mean square motion between O and its nearest neighbours (Bi), 93% is along the bonds and the rest across them. For the linear response, the crystal was first relaxed again in PBEsol, where its volume is 1.5% smaller.", "The remaining notes are on the crystal's structure and ground state.", "The crystal lies 21 meV per atom above another structure of this formula, one built by analogy with a form of Ba₃Sn₂O₇, in space group P2_1/m.", "By the formula's charges, its Bi has a partly filled s shell, so in the real crystal those ions may split into two valences and open a gap. In our tests BaBiO₃, SrBiO₃ and BiO₂ were metals with one Bi site, but had gaps in lower forms with two."]}, "run_times": {"this_property": ["PBEsol single point, 2 runs (12 atoms): 7 s (49 k-points) and 26 s (512 k-points) on 4 vCPUs (Intel Xeon).", "PBEsol relaxation (12 atoms, 243 k-points, 6 steps): 21 s on 4 vCPUs (Intel Xeon).", "PBEsol+SOC DFPT electron–phonon coupling with its ground state, Boltzmann resistivity and Eliashberg equations, stopped early after an imaginary phonon (12 atoms, 243 k-points, 9-point q-mesh): 17 min on 60 vCPUs (Intel Xeon).", "Together these used 17 vCPU-hours."]}}